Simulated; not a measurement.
{"formula": "HfTi2Nb3", "space_group": "P-1", "property": "plasma frequency and Fermi velocity", "method": {"name": "r²SCAN", "program": "The DFT code and BoltzTraP2 26.3.1", "known_error": "In our tests on 28 metals, its plasma frequencies missed the measured ones by 13% in the median and were mostly too high, most of all in the magnets Fe and FeSn, at 1.7 and 2.6 times the measured."}, "notes": ["The sums over the Fermi surface are at 300 K, without spin–orbit coupling. The plasma frequency is Drude's, unscreened. All electrons are taken to have one mean free path λ, which isn't calculated. Correlations that make electrons heavier are left out."], "caution": "Some of these results are doubtful; see the notes after them.", "values": {"plasma_frequency_eV": 3.35, "rms_fermi_velocity_1e5_m_per_s": 2.44, "resistivity_times_mean_free_path_1e-16_ohm_m2": 11.7, "lowest_plasma_frequency_eV": 3.0, "highest_plasma_frequency_eV": 3.67, "resistivity_times_mean_free_path_along_best_axis_1e-16_ohm_m2": 9.9, "resistivity_times_mean_free_path_along_worst_axis_1e-16_ohm_m2": 14.1}, "structure": {"cell": {"a": 5.448, "b": 5.84, "c": 7.386, "alpha": 104.8, "beta": 95.7, "gamma": 100.18}, "sites": [["Hf", "2i", 0.0907, 0.1177, 0.336], ["Ti", "2i", 0.2551, 0.8527, 0.9793], ["Ti", "2i", 0.443, 0.1309, 0.6801], ["Nb", "2i", 0.0682, 0.6104, 0.3102], ["Nb", "2i", 0.261, 0.3692, 0.0057], ["Nb", "2i", 0.4009, 0.6132, 0.6493]], "relaxed_in": "r²SCAN", "starting_structure": "a calculated one from the Alexandria database"}, "ground_state": {"method": "r²SCAN", "program": "dft", "energy_above_hull_meV_per_atom": 64, "magnetic_order": "none"}, "notes_on_the_results": {"notes": ["The plasma frequency is 3.67 eV at 13° from [1−11], 3.34 at 21° from [10−1] and 3.00 at 15° from the normal to the ac plane, with a root mean square of 3.35. On their own k-mesh, these sums have 1.33 states per eV and atom at the Fermi level.", "The resistivity times λ is 9.90 × 10⁻¹⁶ Ω m² at 13° from [1−11], 11.7 at 23° from [1−1−1] and 14.1 at 19° from the normal to the ac plane, with a harmonic mean of 11.7.", "These figures aren't quite converged: between the two densest k-meshes that were used, the lowest, the middle and the highest plasma frequency differ by 0.09, 0.12 and 0.13 eV, and their root mean square by 3%.", "A check of the slopes at some points suggests that the interpolation makes the plasma frequency about 3% too low."]}, "run_times": {"this_property": ["r²SCAN single point with band energies, 22 runs (12 atoms, 216 k-points): from 19 s (bands at 190 k-points) to 75 s (bands at 320 k-points) on 16 vCPUs, summing to 16 min.", "BoltzTraP2, band interpolation and Boltzmann transport, 3 runs (12 atoms, 14 bands): from 5 s (190 irreducible k-points) to 12 s (1,431 irreducible k-points) on 4 vCPUs (AMD EPYC), summing to 22 s.", "BoltzTraP2, band interpolation and Boltzmann transport, 2 runs (12 atoms, 14 bands): 41 s (3,962 irreducible k-points) and 7.1 min (11,426 irreducible k-points) on 32 vCPUs (AMD EPYC).", "Together these used 8.4 vCPU-hours."]}}